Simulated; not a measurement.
{"formula": "BaMgAu4Zn2", "space_group": "R-3m", "property": "Mössbauer parameters", "of": {"nucleus": "197Au"}, "method": {"name": "r²SCAN", "program": "dft", "known_error": "Those of linear gold(I) were 11 to 38% too small, and those of square-planar gold(III) up to 1.9 mm/s off, most of all where the measured one is near zero."}, "notes": ["Spin–orbit coupling is left out, which can move the gradients at and beside Au. In our tests it moved some heavy elements' by next to nothing, and Bi's in Bi₂Se₃ by over half.", "The line was fitted to shifts from −1.47 to +2.45 mm/s, so one outside that range may be further off."], "structure": {"cell": {"a": 4.498, "c": 28.829}, "sites": [["Ba", "3a", 0, 0, 0], ["Mg", "3b", 0, 0, 0.5], ["Au", "6c", 0, 0, 0.128], ["Au", "6c", 0, 0, 0.4075], ["Zn", "6c", 0, 0, 0.2321]], "relaxed_in": "r²SCAN", "starting_structure": "a calculated one from the Alexandria database"}, "values": {"sites": {"Au1": {"isomer_shift_mm_per_s": null, "quadrupole_splitting_mm_per_s": 0.84, "Vzz_1e21_V_per_m2": 7.91, "asymmetry": 0, "Vzz_axis": "along c (towards a neighbouring Zn)"}, "Au2": {"isomer_shift_mm_per_s": null, "quadrupole_splitting_mm_per_s": 1.57, "Vzz_1e21_V_per_m2": 14.8, "asymmetry": 0, "Vzz_axis": "along c (towards a neighbouring Mg)"}}}, "ground_state": {"method": "r²SCAN", "program": "dft", "energy_above_hull_meV_per_atom": 110, "magnetic_order": "none"}, "notes_on_the_results": {"notes": ["The parameters are for atoms at rest. Velocities are for the γ ray of 77.3 keV. The splitting has the sign of eQVzz, for the ground level's tabulated quadrupole moment Q of +547 mb (Stone, IAEA, INDC(NDS)-0833, 2021). A site's number counts its element's sites in the structure's order.", "At Au1 the isomer shift comes out as +3.69 mm/s.", "At Au2 the isomer shift comes out as +5.24 mm/s.", "By Löwdin's projections in the DFT code, Au1's d orbitals hold 9.81 electrons, and dxy + dx²−y² − (dxz + dyz)/2 − dz² is −0.02, with z along the axis of Vzz; Au2's d orbitals hold 9.76 electrons, and dxy + dx²−y² − (dxz + dyz)/2 − dz² is −0.01, with z along the axis of Vzz. These counts move charge from anions to cations, so they compare only between sites with like neighbours, and to about 0.03 electron. A positive imbalance makes Vzz more positive, but uneven p orbitals, which aren't counted, often outweigh it.", "The isomer shift is against a source in Pt, from the density at the nucleus by a straight line that is fitted to the measured shifts of 12 sites. It misses those by nearly a fifth of their range, so the shift isn't given as a value."]}, "run_times": {"this_property": ["r²SCAN single point with electric field gradients (8 atoms, 2,700 k-points): 2.0 min on 4 vCPUs (Intel Xeon).", "r²SCAN single point with electric field gradients on a coarser k-mesh as a check (8 atoms, 1,372 k-points): 40 s on 4 vCPUs (Intel Xeon).", "r²SCAN single point (8 atoms, 578 k-points): 45 s on 4 vCPUs (Intel Xeon).", "Together these used 14 vCPU-minutes."]}}